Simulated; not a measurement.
{"formula": "SrAc2S4", "space_group": "I-42d", "property": "refractive index and optical absorption", "method": {"name": "r²SCAN+rVV10 by independent particles, moved to HSE06's gap, without excitons, local fields, phonons or spin–orbit coupling", "program": "dft", "known_error": "In our tests on 54 crystals with direct gaps over 1.2 eV, it missed the refractive index measured below the gap by 3% on average, while Abbe numbers were about a quarter too high, and absorption near the edge was often only half the measured."}, "notes": ["The onsets share the error of HSE06's gap. In our tests on 150 semiconductors to which it gave 1 to 4 eV, HSE06 missed the measured gap by 0.3 eV on average, and was up to about 1 eV too narrow in ionic ones.", "The remaining notes are on the crystal's structure and ground state.", "The gap in r²SCAN+rVV10 is typically 20 to 30% too narrow, by our tests."], "caution": "Some of these results are doubtful; see the notes after them.", "values": {"refractive_index_at_long_wavelengths": 2.41, "electronic_permittivity": 5.81, "refractive_index_at_589_nm": 2.53, "refractive_index_at_589_nm_by_polarisation": {"across c": 2.52, "along c": 2.54}, "birefringence_at_long_wavelengths": 0.01, "birefringence_at_589_nm": 0.012, "abbe_number": 16, "onset_of_direct_absorption_at_1_per_μm_eV": 3.74, "onset_above_band_gap_eV": 0.37, "onset_of_direct_absorption_at_10_per_μm_eV": 4.04, "direct_absorption_at_589_nm_per_μm": 0, "efficiency_of_an_ideal_solar_cell_0.5_μm_thick_by_direct_absorption_percent": 0.6}, "structure": {"cell": {"a": 8.993, "c": 8.989}, "sites": [["Sr", "4a", 0, 0, 0], ["Ac", "8d", 0.3693, 0.25, 0.125], ["S", "16e", 0.0747, 0.176, 0.3027]], "relaxed_in": "r²SCAN+rVV10", "starting_structure": "a guess, made by putting other elements into another crystal's structure, and relaxing or resizing it with learned potentials"}, "ground_state": {"method": "r²SCAN+rVV10", "program": "dft", "energy_above_hull_meV_per_atom": 0, "magnetic_order": "none"}, "notes_on_the_results": {"notes": ["Every transition is moved up by 0.51 eV, which makes the least direct gap 3.44 eV, as in HSE06. The band gap in HSE06 is 3.38 eV, and without phonons nothing is absorbed between the two.", "The transition across r²SCAN+rVV10's least direct gap, at Γ, is weak: its Kane energy 2|p|²/m is 0.09 eV, as a mean over polarisations (0.13 across c and 0.00 along c). That is summed over the 2 transitions within about 0.03 eV of the lowest. The first transition at that point whose mean Kane energy is 1 eV or more lies 0.54 eV higher.", "Direct absorption that is under 1 per μm, but can still matter in a thick piece, begins at the least direct gap of 3.44 eV.", "Some polarisation reaches 1 per μm at 3.69 eV, and at 3.77 eV all of them do, a spread of 0.08 eV. By axis, it is first reached at 3.77 eV across c and 3.69 eV along c.", "Up to 10 eV, the mean ε₂, smoothed by 0.1 eV, has a peak of 10 at 7.0 eV.", "Spin–orbit coupling, which is left out, narrows the least direct gap by 0.12 eV, and may move the onsets by as much."]}, "run_times": {"this_property": ["HSE06 single point with band energies (14 atoms, 3×3×3 k-mesh, bands at 3 k-points): 32 s on 32 vCPUs (Intel Xeon).", "r²SCAN+rVV10 single point with independent-particle optics, 2 runs (14 atoms, 4×4×4 k-mesh): 78 s (1 k-point for the optics, 87 empty bands) and 11 min (124 empty bands, k·p interpolation between the k-points) on 4 vCPUs (Intel Xeon).", "Together these used 67 vCPU-minutes."]}}